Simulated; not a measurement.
{"formula": "Y6TeO12", "space_group": "R-3", "property": "point defect", "of": {"defect": "Sb on Te's site"}, "method": {"name": "HSE06 supercell at one k-point, with the atoms held where r²SCAN left them after a search in PBEsol, and corrected for its size", "program": "VASP 6.6.1, with our DFT code for the band gap and the permittivities, and pydefect 0.10.1 for the correction", "known_error": "Only two deep acceptors' levels were checked, which were 0.06 and 0.13 eV deeper than measured; it binds localised holes less deeply than our study in r²SCAN, by up to 2 eV in the widest gaps."}, "notes": ["Charges from +1 to −1 were calculated, in a supercell of 76 atoms whose images lie 9.8 Å apart. There, at one mean-value k-point, away from Γ, VASP relaxed nine defect structures with PBEsol, and then, with r²SCAN, the best at each charge that the defect held. A relaxation stops, often at its first step in the second functional, once it is predicted to gain under 4 meV more in the first or 8 meV in the second, and that gain is counted. One that runs out of steps may have up to 50 meV left. The size correction (after Kumagai and Oba) uses a static permittivity of 13.5 to 14.3 by axis.", "Only the nearest neighbours are listed, so longer bonds may be left out.", "The remaining notes are on the crystal's structure and ground state.", "The gap in r²SCAN is typically 20 to 30% too narrow, by our tests."], "caution": "Some of these results are doubtful; see the notes after them.", "structure": {"cell": {"a": 9.784, "c": 9.333}, "sites": [["Y", "18f", 0.0415, 0.2532, 0.6441], ["Te", "3a", 0, 0, 0], ["O", "18f", 0.0318, 0.2241, 0.4011], ["O", "18f", 0.0408, 0.185, 0.8888]], "relaxed_in": "r²SCAN", "starting_structure": "a calculated one from the Materials Project"}, "values": {"host_band_gap_eV": 4.75, "stable_charges": [0, -1], "further_charges_may_be_stable": true, "transition_levels": [{"charges": "0/-1", "above_valence_band_eV": 0.68, "below_conduction_band_eV": 4.07}]}, "ground_state": {"method": "r²SCAN", "program": "our DFT code", "energy_above_hull_meV_per_atom": 0, "magnetic_order": "none"}, "notes_on_the_results": {"notes": ["VASP then ran HSE06 on two of the defect's structures and on the perfect cell, with the atoms held. Those are the states that were stable in r²SCAN or might become so, and the hybrid hasn't tested any other charge. The valence-band top is the perfect cell's highest level, moved by r²SCAN's step from its k-point to the true top, and the gap of 4.7 eV is HSE06's by our DFT code. These values leave out spin–orbit coupling, which hardly changes the ground state's gap.", "As the Fermi level rises through the gap, the defect's charge goes from 0 to −1. (0/−1) lies 0.68 eV above the valence-band top and 4.07 eV below the conduction-band bottom. No positive state was found to be stable in the gap (but no starting structure put a second hole into the first one's distortion).", "Counting from the valence-band top, the study from r²SCAN's energies, in the same gap, has (0/−1) at 1.08 eV. That study's energy at a charge of 0 isn't plain r²SCAN's, whose self-interaction tends to spread a carrier. The trapped hole's energy is taken from its orbital, as calculated in the same structure without that carrier.", "At a charge of −1, it has 6 O at 2.00 Å, where Te had 6 O at 1.95 Å. At a charge of 0, with one unpaired electron and 80% of the atoms' spin on two O, it has 6 O at 2.01 Å, where Te had 6 O at 1.95 Å.", "With self-interaction taken out, the study in r²SCAN traps a hole 1.08 eV from the valence-band top, at a charge of 0. Methods can differ by half an eV or more on such a carrier, even on one structure.", "HSE06 often makes so wide a gap too narrow, by a few tenths of an eV or, in the widest, by over 2 eV, so levels may lie further from one edge or both than is given, and one just inside the true gap may be missed."]}, "run_times": {"this_property": ["Our DFT code, r²SCAN single point (19 atoms, 54 k-points): 10 s on 4 vCPUs (AMD EPYC).", "Our DFT code, HSE06 single point with band energies (19 atoms, 3×3×3 k-mesh, bands at 1 k-point): 40 s on 16 vCPUs (AMD EPYC).", "Our DFT code, r²SCAN single point with band energies (19 atoms, 100 k-points, bands at 4 k-points): 16 s on 4 vCPUs (AMD EPYC).", "Our DFT code, r²SCAN DFPT Γ-point phonons, permittivity and Born charges with their ground state (19 atoms, 54 k-points, further k-points of its own for the field's response): 41 s on 16 vCPUs (AMD EPYC).", "pydefect, finite-size charge corrections, 14 runs: 2 to 5 s each on 4 vCPUs (AMD EPYC), summing to 45 s.", "Its runs, timed or not, include those on the perfect crystal, and the semilocal search for the defect's structures."]}}